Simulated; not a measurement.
{"formula": "CsHoHgTe3", "space_group": "Cmcm", "property": "band gap", "method": {"name": "HSE06, without phonons or spin–orbit coupling, but for the values that name the coupling", "program": "our DFT code", "known_error": "In our tests on six semiconductors with 4f electrons in the core, HSE06's gap was narrower than the measured one, mostly an edge of absorption, by 0.35 eV on average and by up to 0.6."}, "notes": ["Real 4f levels can lie within the gap, and absorb light below it.", "The remaining notes are on the crystal's structure and ground state.", "Ho is calculated as trivalent, with its 4f electrons held in the core, so their moment and levels are left out. Its PAW file is pslibrary's, regenerated with an added f projector that was set by agreement with VASP.", "The ground state's values with spin–orbit coupling are our DFT code's without it, plus the changes that VASP finds in r²SCAN, since our DFT code can't add it with our PAW files that hold 4f electrons in the core."], "caution": "The crystal's structure or ground state is in some doubt; see the notes after the results.", "structure": {"cell": {"a": 4.458, "b": 16.711, "c": 11.695}, "sites": [["Cs", "4c", 0, 0.2494, 0.25], ["Ho", "4a", 0, 0, 0], ["Hg", "4c", 0, 0.5457, 0.25], ["Te", "4c", 0, 0.9359, 0.25], ["Te", "8f", 0, 0.3746, 0.5413]], "relaxed_in": "r²SCAN+rVV10", "starting_structure": "a calculated one from the Alexandria database"}, "values": {"band_gap_eV": 1.7, "gap_type": "direct", "valence_top_at": "Γ", "conduction_bottom_at": "Γ", "least_direct_gap_eV": 1.7, "band_gap_with_spin_orbit_eV": 1.47, "least_direct_gap_with_spin_orbit_eV": 1.47}, "ground_state": {"method": "r²SCAN+rVV10", "program": "our DFT code", "energy_above_hull_meV_per_atom": 0, "band_gap_eV": 1.29, "band_gap_with_spin_orbit_eV": 1.06, "magnetic_order_without_4f_moments": "none"}, "notes_on_the_results": {"notes": ["The gap with spin–orbit coupling is HSE06's, less the 0.23 eV that the coupling takes from the gap in VASP's r²SCAN on this structure. That is only an estimate, and may be too wide, since VASP's band edges weren't searched for. The least direct gap with it is estimated in the same way. The coupling can't be added in our DFT code, since our PAW files with 4f electrons in the core are only scalar-relativistic.", "The remaining notes are on the crystal's structure and ground state.", "The ground state's band edges weren't searched for again with spin–orbit coupling, so its gap with that may be too wide."]}, "run_times": {"this_property": ["Our DFT code, HSE06 single point with band energies (12 atoms, 48 k-points, bands at 1 k-point): 2.1 min on 32 vCPUs (Intel Xeon)."]}}